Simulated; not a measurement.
{"formula": "LaYAu4", "space_group": "P4/mmm", "property": "orbital make-up of the electronic states", "method": {"name": "r²SCAN, with Löwdin's projections of the states", "program": "our DFT code", "known_error": "In our tests on 61 crystals, our DFT code and VASP agreed within 0.05 eV on a centre and 1 point on a share nine times in ten, but another choice of orbitals often changes a share by 10 to 60% of itself, and typically moves a centre by 0.1 eV, or by 0.3 for an early metal's d and 0.7 for a metal's p."}, "notes": ["Our DFT code projects the states on free atoms' orbitals, made orthogonal by Löwdin's method, and our own script averages over energy, so counts and shares are approximate.", "A shell's centre is the mean energy of the middle 80% of its filled states, over all its element's atoms, and its marks are the means around their 10% and 90% points. Its count includes its share of the bonds, so a formally empty shell has one too.", "Energies are from the Fermi level, and states are counted down to −12 eV, or −17 for La 5d and Y 4d. A shell may have gaps between its marks, so its centre is a mean and needn't be a level. Weight in a distant band can pull a mark far out, and the centre too.", "Densities of states are of both spins, and are converged to about 5%, except beside narrow peaks and in dips. Those at the Fermi level are averaged over about 0.1 eV, so beside a steep edge they take in its tail.", "The d shells of La and Y are wide enough to take in part of the neighbours' states, so their weight in the filled states and at the Fermi level can be too high.", "The f shell of La is empty in the free atom, so its count is mixed in from other states, and its weight in the filled states and at the Fermi level depends much on the projection.", "These states are calculated without spin–orbit coupling, which would split Au 5d."], "caution": "Some of these results are doubtful; see the notes after them.", "values": {"filled_shells": {"La 5d": {"electrons_per_atom": 2.3, "centre_eV": -2.97, "lower_mark_eV": -5.9, "upper_mark_eV": -0.4}, "La 4f": {"electrons_per_atom": 0.2, "centre_eV": -2.73, "lower_mark_eV": -5.5, "upper_mark_eV": -0.2}, "Y 4d": {"electrons_per_atom": 2.2, "centre_eV": -3.1, "lower_mark_eV": -6.0, "upper_mark_eV": -0.3}, "Au 5d": {"electrons_per_atom": 9.6, "centre_eV": -4.77, "lower_mark_eV": -5.8, "upper_mark_eV": -3.7}}, "states_at_the_fermi_level_per_eV_per_atom": 0.45, "mean_states_per_eV_per_atom_in_ranges_from_the_fermi_level": {"−1.5 to 0 eV": 0.31, "−0.3 to 0 eV": 0.44, "0 to 0.3 eV": 0.46, "0 to 1.5 eV": 0.51}, "shares_at_the_fermi_level_percent": {"La 5d": 25, "Y 4d": 24, "Au 5d": 6, "La 4f": 4, "the rest": 41}, "states_at_the_fermi_level_per_eV_per_atom_of_its_element": {"La 5d": 0.68, "La 4f": 0.12, "Y 4d": 0.65, "Au 5d": 0.041}}, "structure": {"cell": {"a": 3.808, "c": 9.255}, "sites": [["La", "1a", 0, 0, 0], ["Y", "1d", 0.5, 0.5, 0.5], ["Au", "2g", 0, 0, 0.3417], ["Au", "2h", 0.5, 0.5, 0.1775]], "relaxed_in": "r²SCAN", "starting_structure": "a calculated one from the Alexandria database"}, "ground_state": {"method": "r²SCAN", "program": "our DFT code", "energy_above_hull_meV_per_atom": 44, "magnetic_order": "none"}, "notes_on_the_results": {"notes": ["Within 1.5 eV of the Fermi level the density of states, per eV and atom and averaged over about 0.1 eV, is highest (0.75) at +1.30 eV. Within 1.5 eV of the Fermi level it is lowest (0.17) at −1.15 eV.", "The rest of the states lies in shells that aren't named, such as most elements' outer s, or in no orbital, as between the atoms. At the Fermi level it is so large that the named shells are a poor description. Most metals' empty p shells aren't projected on, so their neighbours' counts and shares take in part of that weight."]}, "run_times": {"this_property": ["Our DFT code, r²SCAN single point with density of states (6 atoms, 324 k-points, 2,023-point k-mesh for the density of states): 20 s on 4 vCPUs (AMD EPYC)."]}}